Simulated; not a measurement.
{"formula": "In2AlF9", "space_group": "P321", "property": "electric field gradients and quadrupole couplings", "method": {"name": "r²SCAN", "program": "dft", "known_error": "In our tests on 74 crystals, 83 quadrupole couplings of various elements lay typically 10% from the measured ones, and within 25% four times in five, though small ones can be far off."}, "notes": ["The gradients are for atoms at rest. Vzz is the tensor's principal value of largest size. A coupling is the size of eQVzz/h, for the isotope's tabulated quadrupole moment Q (Stone, IAEA, INDC(NDS)-0833, 2021). A site's number counts its element's sites in the structure's order.", "Spin–orbit coupling is left out, which can move the gradients at and beside In. In our tests it moved some heavy elements' by next to nothing, and Bi's in Bi₂Se₃ by over half.", "The remaining notes are on the crystal's structure and ground state.", "The gap of a halide in r²SCAN is typically 25 to 35% too narrow, by our tests."], "values": {"sites": {"In": {"Vzz_1e21_V_per_m2": -1.45, "asymmetry": 0.0, "isotope": "115In", "quadrupole_coupling_size_MHz": 27.1, "highest_NQR_line_MHz": 4.52}, "Al": {"Vzz_1e21_V_per_m2": 0.13, "asymmetry": 0.0, "Vzz_axis": "along c", "isotope": "27Al", "quadrupole_coupling_size_MHz": 0.459, "highest_NQR_line_MHz": 0.138}, "F1": {"Vzz_1e21_V_per_m2": 13.8, "asymmetry": 0.04}, "F2": {"Vzz_1e21_V_per_m2": 13.4, "asymmetry": 0.04}}}, "structure": {"cell": {"a": 5.542, "c": 6.933}, "sites": [["In", "2d", "1/3", "2/3", 0.3164], ["Al", "1a", 0, 0, 0], ["F", "3f", 0.5434, 0, 0.5], ["F", "6g", 0.1501, 0.3089, 0.1491]], "relaxed_in": "r²SCAN", "starting_structure": "a calculated one, made by putting other elements into a structure from the Materials Project or the Crystallography Open Database and relaxing it with the learned potential PET-OMat"}, "ground_state": {"method": "r²SCAN", "program": "dft", "energy_above_hull_meV_per_atom": 27, "magnetic_order": "none"}, "notes_on_the_results": {"notes": ["By Löwdin's projections, Al's p orbital along the axis of Vzz holds 0.34 electrons, and the two across it 0.35 each on average. These counts move charge from anions to cations, so they compare only between sites with like neighbours, and to about 0.03 electron. In our tests an imbalance of under 0.2 electron followed the gradient poorly."]}, "run_times": {"this_property": ["r²SCAN single point with electric field gradients (12 atoms, 288 k-points): 12 s on 4 vCPUs (AMD EPYC).", "r²SCAN single point (12 atoms, 288 k-points): 17 s on 4 vCPUs (AMD EPYC).", "Together these used 1.9 vCPU-minutes."]}}